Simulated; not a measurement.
{"formula": "CrPaSiO6", "space_group": "P-31c", "property": "magnetic ordering temperature, exchange couplings and magnons", "method": {"name": "r²SCAN+U (U = 1 eV on Cr) fit to collinear orders' energies, with a classical Monte Carlo", "program": "The DFT code and UppASD 6.0.2", "known_error": "On oxides and fluorides with a U it was mostly too low, and came within a quarter of the measured ordering temperature for 7 of 9 in our first test but only 1 of 11 in a second, where it gave 0.1 to 2 times the measured one, and it was far too high for a ferromagnetic iodide."}, "notes": ["These values belong to the calculated collinear order, which may well not be the real one, and another order would have others.", "The couplings are from the energies of collinear orders, with the relaxed crystal held. 11 runs were made, in cells of up to 36 atoms. The k-meshes have 24 to 48 points.", "The magnons are from linear spin-wave theory without anisotropy.", "The Curie–Weiss temperature is much rougher than an ordering temperature, and can have the wrong sign where couplings compete.", "A coupling's neighbours are the number of such pairs that an atom of its first site has, on average.", "With the same couplings, quantum spins S would have mean-field and Curie–Weiss temperatures (S + 1)/S times as large as these classical ones.", "With a U the couplings and magnons may still be too strong. Classical spins order too low, which can hide that in the temperature.", "The values leave out spin–orbit coupling.", "The remaining notes are on the crystal's structure and ground state.", "Few compounds of Pa have been made, so a missing competing phase is likelier than usual.", "In our tests on oxides, the gap in r²SCAN with a U missed measured ones by 0.5 eV on average, and was about as often too wide as too narrow.", "r²SCAN+U can choose the wrong magnetic order, or give one to a crystal that really has none."], "values": {"neel_temperature_K": 4.9, "mean_field_temperature_K": 7.3, "curie_weiss_temperature_K": 1.1, "model_keeps_the_order": true, "magnon_bandwidth_meV": 1.6, "fastest_magnon_speed_km_per_s": 0.34, "mean_spins_with_what_they_induce_μB": {"Cr": 3.0}, "chief_couplings": [{"pair": "Cr–Cr", "distance_Å": 4.16, "neighbours": 2, "spins": "opposed", "J_meV": -0.55}, {"pair": "Cr–Cr", "distance_Å": 5.15, "neighbours": 6, "spins": "parallel", "J_meV": 0.18}, {"pair": "Cr–Cr", "distance_Å": 6.62, "neighbours": 6, "spins": "opposed", "J_meV": 0.05}, {"pair": "Cr–Cr", "distance_Å": 8.32, "neighbours": 2, "spins": "parallel", "J_meV": 0.0}]}, "structure": {"cell": {"a": 5.149, "c": 8.323}, "sites": [["Cr", "2b", 0, 0, 0], ["Pa", "2c", "1/3", "2/3", 0.25], ["Si", "2d", "2/3", "1/3", 0.25], ["O", "12i", 0.0553, 0.365, 0.6285]], "relaxed_in": "r²SCAN+U (U = 1 eV on Cr)", "starting_structure": "a calculated one from the Alexandria database"}, "ground_state": {"method": "r²SCAN+U", "program": "dft", "energy_above_hull_meV_per_atom": 321, "magnetic_order": "antiferromagnetic"}, "notes_on_the_results": {"notes": ["They are fitted to E = −Σ J e·e over pairs of unit vectors, so a positive J favours parallel spins. There are 4 couplings, out to 8.3 Å, which take in those of longer bonds. The fit has no separate term for one bond within that reach, at 6.62 Å, so its coupling is either missing or taken in by others. The fit misses the energies by 0.00 meV per spin, where those energies span 1.7 meV per spin.", "All of one atom's couplings add up to: Cr +1.89 meV. In such a sum each counts as positive where it favours this order. In the model, parallel spins lie 0.80 meV per spin above this order, with the structure held.", "In the model this order is stable against every small turn, so no spiral, canting or other order lies lower."]}, "run_times": {"this_property": ["r²SCAN+U single point, 2 runs (18 atoms, 48 k-points, spin-polarised): 31 to 33 s each on 4 vCPUs (Intel Xeon).", "r²SCAN+U single point, 9 runs (36 atoms, spin-polarised): from 18 s (48 k-points) to 42 s (24 k-points) on 16 vCPUs, summing to 4.7 min.", "UppASD, classical Heisenberg Monte Carlo temperature scan with the model's ground state and spin waves (2 spins and 16 couplings per cell, supercells of some thousands of spins): 23 s on 16 vCPUs (AMD EPYC).", "Together these used 86 vCPU-minutes."]}}